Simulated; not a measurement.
{"formula": "MgCd4Te5", "space_group": "I-4m2", "property": "second-order optical susceptibility", "method": {"name": "r²SCAN perturbation theory to third order, for the electrons at low frequency with the ions held, on the structure from r²SCAN+rVV10", "program": "The DFT code, with our own scripts for the figures over directions", "known_error": "In our tests on CdTe, ZnGeP₂, GaAs and ZnO, whose gaps in r²SCAN are under 1.5 eV, the largest entries were 1.2, 1.2, 1.35 and 3.2 times those measured with infrared light (ZnO's by Zu et al., arXiv:2304.14532), and a smaller entry was far rougher."}, "notes": ["The response has local fields but no excitons, and keeps r²SCAN's own gap, which is about 1.5 eV on its k-mesh, though a mesh can miss the band edges.", "d is half of χ⁽²⁾, in Voigt's notation with x, y and z along a, b and c. Symmetry, and Kleinman's at low frequency, gives the entries that aren't listed, and all change sign in the inverted crystal.", "A powder's d is Kurtz and Perry's root mean square over orientations, which ignores phase matching. The largest d is a size, without its sign.", "Miller's ratio is the powder's d over the cube of the mean linear susceptibility.", "The values leave out spin–orbit coupling.", "The remaining notes are on the crystal's structure and ground state.", "The gap in r²SCAN+rVV10 is typically 20 to 30% too narrow, by our tests.", "With spin–orbit coupling a gap in r²SCAN+rVV10 is usually too narrow, so it needn't be nearer the real one than the gap without."], "structure": {"cell": {"a": 4.602, "c": 32.477}, "sites": [["Mg", "2a", 0, 0, 0], ["Cd", "4e", 0, 0, 0.1997], ["Cd", "4e", 0, 0, 0.4009], ["Te", "2c", 0, 0.5, 0.25], ["Te", "4f", 0, 0.5, 0.0484], ["Te", "4f", 0, 0.5, 0.6494]], "relaxed_in": "r²SCAN+rVV10", "starting_structure": "a calculated one, made by putting other elements into a structure from the Materials Project or the Crystallography Open Database and relaxing it with the learned potential PET-OMat"}, "values": {"powder_d_pm_per_V": 41.3, "largest_d_with_pump_and_harmonic_polarised_alike_pm_per_V": 56.4, "light_polarised_for_that_d": "at θ = 55° from z and φ = 0° from x", "d_pm_per_V": {"d31": -48.8}, "refractive_indices_for_light_polarised": {"across c": 2.622, "along c": 2.602}, "miller_ratio_pm_per_V": 0.207}, "ground_state": {"method": "r²SCAN+rVV10", "program": "dft", "energy_above_hull_meV_per_atom": 1, "magnetic_order": "none"}, "run_times": {"this_property": ["r²SCAN DFPT Raman tensors and χ⁽²⁾ with their ground state (10 atoms, 25 k-points, 200-point k-mesh for the density and further k-points of its own for the field's response): 4.7 min on 16 vCPUs (AMD EPYC)."]}}